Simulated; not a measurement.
{"subject": "Segregation of As in place of Si, at charge 0, to the Σ3 (112)[1-10] symmetric tilt boundary of Si (diamond)", "series": ["Guests in place of Si at the Σ3 (112)[1-10] symmetric tilt boundary of Si (diamond), in which the guest or its charge changes", "As in place of Si, at charge 0, at the grain boundaries of Si (diamond), in which the boundary changes"], "method": "Plane-wave PAW r²SCAN, at a cutoff of 390 eV, with no spin–orbit coupling, zero-point energy or entropy. The periodic cell has 224 sites and one guest for every 1.45 nm² of the boundary, 10.2 Å from its images. Its size is fixed, and its second boundary is 15.9 Å away. The learned potential PET-MAD proposed forms at the boundary from 96 starts. r²SCAN relaxed 22 of those forms, mostly the likeliest to be lowest, and then 9 distortions of its lowest. The perfect crystal, in a cell of 216 sites, was searched likewise. Throughout, the perfect crystal included, the guest replaces one Si atom. It may prefer another sort of site, which isn't compared here. The boundary has more symmetry than the whole cell, so some of the forms that were relaxed may be near copies. Only the lowest of any that match is listed. A guest beside a vacancy wasn't tried, and a large one may lie lower there. Relaxations ran to 0.015 eV/Å, looser than the program's default, on 3 k-points with a Gaussian smearing of 0.01 eV. Each energy is a single point, with a search for lower electronic states, extrapolated to no smearing. The other cells' meshes are about as dense. The other methods are such single points on r²SCAN's lowest structures, scaled to their own volume of Si: HSE06 (300 eV, lengths × 0.999), DD-PBE0 (300 eV, lengths × 1.0024) and PBEsol (300 eV, lengths × 0.9978). DD-PBE0 is the dielectric-dependent hybrid, with 8.5% of exact exchange, from r²SCAN's ε∞ of the crystal. The hybrids' search is the program's lighter one, without its test of stability. Levels are one-electron energies, averaged over the k-points and counted from the perfect crystal's valence edge in the same method. Up to four near the gap are listed, if they lie in it or have a fifth of their weight near the guest. Neighbours are an element's atoms up to 1.25 times as far as its nearest. A Bader charge is left out where the program warned that the basins are ill-defined. A segregation energy is a form's energy less that of the guest's lowest form in the perfect crystal, so a negative one means that the boundary binds it. For that, the perfect crystal's form was copied to places in the middle of a grain of the same cell and relaxed there, and their mean is the zero. The other methods take one copy, and are corrected by how far that lies from the mean in r²SCAN. Whether the guest would dissolve or precipitate isn't tested.", "known_errors": "In our tests on 11 cases in semiconductors, twice the area moved the lowest segregation energy by 0.02 eV on average (5% of the mean size, and at most 0.15 eV). Harder searches on other potentials found a form over 0.05 eV lower, in the bulk or at the boundary, in none of 20 random cases.", "lab_check": "Too few measurements could be compared to pass or fail our segregation energies in semiconductors. The mean error of r²SCAN was 0.62 eV for 3 enthalpies in polycrystalline Si (52% of their size, with all of ours too weakly bound). The median of three of our higher-energy boundaries stood for a polycrystal.", "clean_boundary": {"method": "r²SCAN", "crystal": "diamond", "sigma": 3, "disorientation_deg": 60.0, "energy_J_m2": 0.426, "excess_volume_A": 0.39, "work_of_separation_J_m2": 2.94, "roomiest_hole_radius_A": 3.09, "roomiest_hole_radius_in_the_bulk_A": 2.36, "repeat_in_coincidence_cells": 2, "found_by": "A search of 14,208 trials on interatomic potentials, ranked by the learned PET-MAD, varied the grains' slide, the boundary's number of atoms and its repeat, at the crystal's composition. r²SCAN relaxed the lowest candidates, and this is the lowest of those that ended soundly, or the simplest that ties with it.", "potential's_drop_across_each_grain_of_this_cell_V": 0.13}, "gap_of_the_perfect_crystal_eV": {"r²SCAN": 0.77, "HSE06": 1.13, "DD-PBE0": 0.99, "PBEsol": 0.47}, "doubts": ["Some of these results are doubtful; see the notes after them."], "in_the_perfect_crystal": [{"form": "in place of Si", "note": "An electron or hole lies mostly in the host's states.", "r²SCAN": {"site_without_the_guest": {"neighbours": "4 Si at a mean 2.36 Å", "Voronoi_volume_A3": 20.2}, "guest_to_neighbours_A": {"Si": [2.43, 2.43, 2.43, 2.43]}, "guest_Voronoi_volume_A3": 21.5, "largest_move_of_the_host_A": 0.07, "guest_Bader_charge_e": -1.19, "guest_Hirshfeld_moment_muB": 0.0, "levels": []}}], "in_a_grains_middle": [{"form": "in place of Si", "note": "An electron or hole lies mostly in the host's states.", "r²SCAN": {"site_without_the_guest": {"neighbours": "4 Si at a mean 2.36 Å", "Voronoi_volume_A3": 20.0}, "guest_to_neighbours_A": {"Si": [2.41, 2.42, 2.43, 2.45]}, "guest_Voronoi_volume_A3": 21.5, "largest_move_of_the_host_A": 0.08, "guest_Bader_charge_e": -1.16, "guest_Hirshfeld_moment_muB": 0.01, "cell_moment_muB": 0.26, "levels": [], "copies_from_their_mean_eV": [-0.01, 0.0, 0.0, 0.0, 0.0, 0.01]}, "HSE06": {"guest_Hirshfeld_moment_muB": 0.01, "levels": []}, "DD-PBE0": {"guest_Hirshfeld_moment_muB": 0.01}, "PBEsol": {"guest_Hirshfeld_moment_muB": 0.0}}], "at_the_boundary": [{"form": "in place of Si, 3.5 Å from the plane (the tightest site)", "note": "An electron or hole lies mostly in the host's states.", "r²SCAN": {"site_without_the_guest": {"neighbours": "4 Si at a mean 2.33 Å", "Voronoi_volume_A3": 18.9}, "guest_to_neighbours_A": {"Si": [2.36, 2.38, 2.4, 2.41]}, "guest_Voronoi_volume_A3": 20.0, "largest_move_of_the_host_A": 0.07, "guest_Bader_charge_e": -1.29, "guest_Hirshfeld_moment_muB": 0.01, "cell_moment_muB": 0.32, "levels": [], "segregation_energy_eV": -0.14}, "HSE06": {"guest_Hirshfeld_moment_muB": 0.01, "levels": []}, "DD-PBE0": {"guest_Hirshfeld_moment_muB": 0.01}, "PBEsol": {"guest_Hirshfeld_moment_muB": 0.0}}, {"form": "in place of Si, 0.5 Å from the plane", "note": "An electron or hole lies mostly in the host's states.", "r²SCAN": {"site_without_the_guest": {"neighbours": "4 Si at a mean 2.37 Å", "Voronoi_volume_A3": 20.8}, "guest_to_neighbours_A": {"Si": [2.41, 2.44, 2.45, 2.45]}, "guest_Voronoi_volume_A3": 22.2, "largest_move_of_the_host_A": 0.08, "guest_Bader_charge_e": -1.07, "guest_Hirshfeld_moment_muB": 0.01, "cell_moment_muB": 0.33, "levels": [], "segregation_energy_eV": -0.1}}, {"form": "in place of Si, 2.2 Å from the plane", "r²SCAN": {"site_without_the_guest": {"neighbours": "4 Si at a mean 2.37 Å", "Voronoi_volume_A3": 21.9}, "guest_to_neighbours_A": {"Si": [2.41, 2.44, 2.45, 2.53]}, "guest_Voronoi_volume_A3": 24.1, "largest_move_of_the_host_A": 0.18, "guest_Hirshfeld_moment_muB": 0.06, "cell_moment_muB": 1.0, "levels": [{"eV": 0.92, "filling": 1.0, "share_on_the_guest": 0.07, "share_within_3.2_A": 0.3}], "segregation_energy_eV": -0.09}}, {"form": "in place of Si, 0.9 Å from the plane", "note": "An electron or hole lies mostly in the host's states.", "r²SCAN": {"site_without_the_guest": {"neighbours": "4 Si at a mean 2.35 Å", "Voronoi_volume_A3": 20.1}, "guest_to_neighbours_A": {"Si": [2.39, 2.4, 2.44, 2.45]}, "guest_Voronoi_volume_A3": 21.5, "largest_move_of_the_host_A": 0.09, "guest_Bader_charge_e": -1.13, "guest_Hirshfeld_moment_muB": 0.01, "cell_moment_muB": 0.33, "levels": [], "segregation_energy_eV": -0.07}}, {"form": "in place of Si, 2.0 Å from the plane (the roomiest site)", "r²SCAN": {"site_without_the_guest": {"neighbours": "4 Si at a mean 2.42 Å", "Voronoi_volume_A3": 22.9}, "guest_to_neighbours_A": {"Si": [2.44, 2.47, 2.55, 2.56]}, "guest_Voronoi_volume_A3": 25.1, "largest_move_of_the_host_A": 0.14, "guest_Bader_charge_e": -0.73, "guest_Hirshfeld_moment_muB": 0.06, "cell_moment_muB": 1.0, "levels": [{"eV": 0.87, "filling": 1.0, "share_on_the_guest": 0.07, "share_within_3.2_A": 0.33}, {"eV": 1.02, "filling": 0.0, "share_on_the_guest": 0.04, "share_within_3.2_A": 0.2}], "segregation_energy_eV": 0.04}}], "lowest_form": {"segregation_energy_eV": {"r²SCAN": -0.14, "HSE06": -0.13, "DD-PBE0": -0.12, "PBEsol": -0.12}, "agreement": "The methods agree on the sign. In r²SCAN, HSE06, DD-PBE0 and PBEsol the boundary binds the guest. They span 0.02 eV, or 14% of the largest."}, "structure": {"about": "The lowest form at the boundary, relaxed in r²SCAN, in Å, from the guest outwards. The boundary is normal to z.", "cell": [[11.549, 9.43, 0.0], [-3.85, 9.43, 0.0], [0.0, 0.0, 31.896]], "atoms": "As 0.00 0.00 0.00; Si 0.01 -0.91 -2.18; Si 0.01 2.37 0.24; Si 1.89 -0.77 1.26; Si -1.89 -0.78 1.26; Si 0.00 2.24 2.59; Si 1.23 -3.06 1.43; Si -1.23 -3.06 1.42; Si -1.88 0.85 2.99; Si 1.89 0.85 2.99; Si -1.96 -0.06 -3.14; Si 1.96 -0.06 -3.15; Si -1.97 3.09 -0.80; Si 1.97 3.10 -0.80; Si 0.02 -3.24 -1.97; Si 3.86 -0.19 0.11; Si -3.86 -0.19 0.11; Si -1.93 2.30 -3.03; Si 1.94 2.30 -3.05; Si -3.86 2.17 0.25; Si 3.86 2.17 0.25; Si -1.85 -3.97 -0.73; Si 1.87 -3.97 -0.70; Si -3.85 -0.93 -2.07; Si 3.86 -0.93 -2.07; Si -3.85 2.09 2.58; Si 3.86 2.09 2.58; Si 0.00 3.06 -4.16; Si -3.86 -3.26 -1.83; Si 1.86 -0.07 5.14; Si -1.86 -0.07 5.14; Si -1.82 -4.00 3.55; Si 1.82 -4.00 3.55; Si 0.00 4.22 3.91; Si -1.93 -0.87 -5.35; Si 1.94 -0.85 -5.35; Si 0.03 -4.01 -4.19; Si 1.23 -2.37 5.18; Si -1.23 -2.37 5.19; Si 2.00 5.47 -0.72; Si -5.85 -0.76 1.24; Si 5.86 -0.76 1.24; Si 0.00 0.87 6.23; Si -1.94 -3.23 -5.20; Si 0.00 6.17 -1.83; Si 0.00 -0.08 -6.44; Si -3.84 3.07 -4.17; Si 3.86 3.07 -4.17; Si 1.95 -3.21 -5.31; Si -5.76 -0.07 -3.15; Si 5.76 -0.07 -3.14; Si 5.75 3.10 -0.79; Si -5.82 0.85 2.99; Si 5.83 0.84 2.99; Si -1.90 -6.33 -0.80; Si 0.00 -5.46 3.95; Si -0.02 5.40 -4.09; Si 0.00 2.28 -6.38; Si 2.03 5.43 3.55; Si 3.85 3.97 3.96; Si 5.77 2.29 -3.03; Si -3.87 -4.03 -4.09; Si 0.01 3.25 6.13; Si 2.62 6.38 1.43; Si -5.84 -3.97 -0.70; Si -3.85 0.67 6.20; Si 3.85 0.67 6.20; Si -3.84 -0.07 -6.45; Si 3.86 -0.07 -6.46; Si 3.87 6.20 -1.98; Si -3.85 -5.22 3.90; Si -5.84 -0.07 5.14; Si 5.85 -0.07 5.14; Si -3.84 2.28 -6.39; Si 3.86 2.28 -6.39; Si 3.88 5.42 -4.19; Si -3.85 3.07 6.15; Si 3.85 3.06 6.16; Si -5.76 -0.85 -5.35; Si 5.77 -0.87 -5.35; Si -5.88 -4.01 3.55; Si -1.91 -7.13 -3.04; Si -3.85 -7.11 0.23; Si 1.85 -3.16 7.33; Si -1.84 -3.16 7.35; Si 5.08 6.38 1.44; Si 1.93 3.04 -7.49; Si 1.91 6.20 -5.20; Si -1.92 3.09 -7.50; Si 0.01 0.02 8.45; Si -5.75 -3.21 -5.31; Si -1.95 3.91 7.27; Si 1.96 3.91 7.29; Si -3.85 -6.38 -4.15; Si -3.85 -7.18 2.58; Si -6.47 -2.37 5.18; Si -1.94 -4.03 -7.40; Si -0.02 -0.85 -8.66; Si 1.94 -3.98 -7.58; Si 0.02 -2.35 8.54; Si 2.62 7.06 5.19; Si -0.08 -3.21 -8.59; Si -3.85 -0.03 8.44; Si 3.85 -0.03 8.44; Si -1.90 -5.52 7.29; Si 1.92 5.40 -7.40; Si -3.82 -0.85 -8.67; Si 3.85 -2.39 8.37; Si -3.84 -6.18 6.13; Si -3.85 -2.39 8.37; Si 3.88 -0.85 -8.67; Si 3.85 8.54 -2.12; Si -1.93 0.77 9.55; Si 1.94 0.78 9.57; Si 2.01 6.27 7.35; Si -5.85 -3.16 7.33; Si -3.77 -3.21 -8.62; Si 5.78 3.09 -7.50; Si -1.92 -0.01 -9.79; Si 1.93 -0.19 -9.81; Si -1.92 -6.40 -7.49; Si 5.75 3.91 7.27; Si 1.93 2.19 -9.71; Si -1.92 3.13 9.48; Si -3.85 -9.43 0.01; Si 1.93 3.13 9.50; Si -1.92 2.39 -9.75; Si -5.76 -3.98 -7.58; Si -3.85 -7.15 -6.38; Si 0.08 6.22 -8.62; Si 5.77 0.77 9.55; Si -5.76 0.78 9.57; Si 0.02 -3.15 10.75; Si 0.07 3.13 -10.80; Si 3.77 6.22 -8.60; Si -3.84 -8.56 6.24; Si -0.01 3.91 10.59; Si 5.78 -0.01 -9.79; Si -5.77 -0.19 -9.81; Si -0.69 -4.00 -10.75; Si 5.78 3.13 9.49; Si -1.92 -6.30 9.50; Si 5.78 2.39 -9.75; Si -3.87 -3.16 10.63; Si 3.87 7.08 8.55; Si 3.79 3.13 -10.80; Si -3.14 -4.00 -10.76; Si -1.93 -0.01 11.77; Si 3.86 3.92 10.60; Si 0.01 -5.51 10.60; Si 1.93 0.00 11.80; Si 3.85 9.35 -6.44; Si 0.71 5.43 -10.76; Si -1.94 -2.36 11.76; Si -1.92 -0.91 -11.99; Si 1.95 -2.35 11.86; Si 1.93 -1.15 -12.04; Si -1.92 -7.24 -9.71; Si -0.02 6.27 10.63; Si 3.16 5.43 -10.75; Si -0.06 -6.30 -10.80; Si -3.85 -5.52 10.59; Si -0.10 -2.37 -12.40; Si 3.83 8.58 -8.66; Si -0.01 0.75 12.91; Si 3.87 6.28 10.75; Si -3.78 -6.30 -10.80; Si 5.77 -0.01 11.77; Si -5.76 0.00 11.80; Si 0.05 2.21 -12.96; Si -3.74 -2.37 -12.40; Si -0.01 3.12 12.80; Si -3.84 -9.41 8.45; Si 3.96 -2.37 -12.40; Si 5.78 -0.91 -11.99; Si -5.75 -2.35 11.86; Si -5.77 -1.15 -12.04; Si -3.84 0.76 12.92; Si 3.86 0.76 12.92; Si -1.92 0.96 -13.36; Si 1.93 0.81 -13.37; Si 3.81 2.21 -12.96; Si -3.89 2.21 -12.96; Si -3.83 3.12 12.80; Si 3.87 3.12 12.80; Si 1.91 7.07 11.76; Si -1.94 -3.15 13.97; Si 1.93 3.93 13.83; Si -1.92 3.98 13.88; Si -5.77 0.81 -13.37; Si 5.78 0.96 -13.36; Si 1.94 -3.12 14.12; Si 3.75 7.06 -12.40; Si -3.86 -6.31 12.80; Si -0.68 -3.33 -14.51; Si -1.92 -5.50 13.83; Si -0.03 -0.05 15.15; Si 0.08 3.81 -14.71; Si -3.15 -3.33 -14.50; Si -3.80 -7.22 -12.96; Si -0.07 -2.42 15.22; Si 1.91 6.28 13.97; Si 5.78 3.98 13.88; Si -5.76 -3.12 14.12; Si -3.81 -0.05 15.16; Si 3.89 -0.05 15.16; Si 3.78 3.81 -14.71; Si -0.07 -5.62 -14.71; Si 0.70 6.10 -14.50; Si -1.92 0.88 -15.70; Si 1.93 0.73 -15.72; Si -3.77 -2.41 15.25; Si 3.92 -2.41 15.24; Si -3.86 -8.68 12.91; Si 3.17 6.10 -14.51; Si -3.77 -5.62 -14.71; Si -1.92 3.24 -15.83; Si 1.93 3.05 -15.94; Si 5.78 0.88 -15.70; Si -5.77 0.73 -15.72; Si 5.78 3.24 -15.83; Si 3.78 7.01 15.22; Si -1.92 -6.38 -15.94; Si 3.82 9.38 15.15"}, "notes_on_the_results": {"doubts": ["In r²SCAN, in the perfect crystal, an electron or hole lies mostly in the host's states and not at the guest, so the energy depends on the cell's size and k-points.", "In r²SCAN, HSE06, DD-PBE0 and PBEsol, in a grain's middle and at the boundary, an electron or hole lies mostly in the host's states and not at the guest, so the energy depends on the cell's size and k-points.", "In DD-PBE0, in a grain's middle and at the boundary, the program questioned a state or an energy (uneven_filling)."]}, "run_times": ["relaxations with the learned potential PET-MAD, which propose the guest's sites, 2 runs (216 to 224 atoms): 84 to 148 s each on 16 vCPUs (AMD EPYC, Intel Xeon).", "r²SCAN relaxation, 9 runs (216 to 224 atoms): 84 to 1,514 s each on 8 vCPUs (AMD EPYC, Intel Xeon, Intel Xeon 6975P-C).", "r²SCAN relaxation, in which at least one calculation stopped for want of memory, 35 runs: 156 to 1,086 s each on 8 vCPUs (AMD EPYC, Intel Xeon).", "r²SCAN relaxation, 20 runs (216 to 224 atoms): 18 to 53 s each on one H100.", "r²SCAN relaxation, 2 runs (216 atoms): 27 to 28 s each on one H200.", "r²SCAN single point, with a search for lower electronic states, in the DFT code, 2 runs (216 atoms): 13 to 22 s each on one H200.", "r²SCAN band edges of the perfect crystal (2 atoms): 3 s on 16 vCPUs (AMD EPYC).", "r²SCAN relaxation, 13 runs (224 atoms): 300 to 2,232 s each on 16 vCPUs (AMD EPYC, Intel Xeon, Intel Xeon 6975P-C).", "r²SCAN single point, with a search for lower electronic states, in the DFT code (224 atoms): 399 s on 16 vCPUs (Intel Xeon).", "r²SCAN single point, with a search for lower electronic states, in the DFT code, 13 runs (224 atoms): 24 to 40 s each on one H100.", "HSE06 stresses of the perfect crystal, for its lattice, in the DFT code (2 atoms): 7 s on 16 vCPUs (AMD EPYC).", "HSE06 single point, with a search for lower electronic states, in the DFT code, 3 runs (224 atoms): 24 to 35 s each on one H100.", "HSE06 band edges of the perfect crystal (2 atoms): 5 s on 16 vCPUs (AMD EPYC).", "r²SCAN electronic permittivity of the perfect crystal (2 atoms): 3 s on 16 vCPUs (AMD EPYC).", "DD-PBE0 stresses of the perfect crystal, for its lattice, in the DFT code (2 atoms): 12 s on 16 vCPUs (AMD EPYC).", "DD-PBE0 single point, with a search for lower electronic states, in the DFT code, 3 runs (224 atoms): 26 to 36 s each on one H100.", "DD-PBE0 band edges of the perfect crystal (2 atoms): 5 s on 16 vCPUs (AMD EPYC).", "PBEsol stresses of the perfect crystal, for its lattice, in the DFT code (2 atoms): 3 s on 16 vCPUs (AMD EPYC).", "PBEsol single point, with a search for lower electronic states, in the DFT code, 3 runs (224 atoms): 279 to 826 s each on 8 vCPUs (AMD EPYC 9755, Intel Xeon, Intel Xeon 6975P-C).", "PBEsol band edges of the perfect crystal (2 atoms): 3 s on 16 vCPUs (AMD EPYC)."]}